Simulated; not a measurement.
{"formula": "SrYGa4", "space_group": "I-4m2", "property": "orbital make-up of the electronic states", "method": {"name": "r²SCAN, with Löwdin's projections of the states", "program": "our DFT code", "known_error": "In our tests on 61 crystals, our DFT code and VASP agreed within 0.05 eV on a centre and 1 point on a share nine times in ten, but another choice of orbitals often changes a share by 10 to 60% of itself, and typically moves a centre by 0.1 eV, or by 0.3 for an early metal's d and 0.7 for a metal's p."}, "notes": ["Our DFT code projects the states on free atoms' orbitals, made orthogonal by Löwdin's method, and our own script averages over energy, so counts and shares are approximate.", "A shell's centre is the mean energy of the middle 80% of its filled states, over all its element's atoms, and its marks are the means around their 10% and 90% points. Its count includes its share of the bonds, so a formally empty shell has one too.", "Energies are from the Fermi level, and states are counted down to −17 eV. A shell may have gaps between its marks, so its centre is a mean and needn't be a level. Weight in a distant band can pull a mark far out, and the centre too.", "Densities of states are of both spins, and are converged to about 5%, except beside narrow peaks and in dips. Those at the Fermi level are averaged over about 0.1 eV, so beside a steep edge they take in its tail.", "The rest of the states lies in shells that aren't named, such as most elements' outer s, or in no orbital, as between the atoms. Most metals' empty p shells aren't projected on, so their neighbours' counts and shares take in part of that weight.", "The empty d shell of Sr is projected on for the shares, and not for the counts.", "The d shells of Sr and Y are wide enough to take in part of the neighbours' states, so their weight in the filled states and at the Fermi level can be too high."], "structure": {"cell": {"a": 4.266, "c": 15.011}, "sites": [["Sr", "2a", 0, 0, 0], ["Y", "2c", 0, 0.5, 0.25], ["Ga", "4e", 0, 0, 0.4139], ["Ga", "4f", 0, 0.5, 0.6694]], "relaxed_in": "r²SCAN", "starting_structure": "a calculated one from the Alexandria database"}, "values": {"filled_shells": {"Y 4d": {"electrons_per_atom": 1.9, "centre_eV": -1.85, "lower_mark_eV": -6.8, "upper_mark_eV": -0.2}, "Ga 4s": {"electrons_per_atom": 1.1, "centre_eV": -6.79, "lower_mark_eV": -9.0, "upper_mark_eV": -3.1}, "Ga 4p": {"electrons_per_atom": 2.5, "centre_eV": -2.48, "lower_mark_eV": -6.9, "upper_mark_eV": -0.5}}, "states_at_the_fermi_level_per_eV_per_atom": 0.51, "mean_states_per_eV_per_atom_in_ranges_from_the_fermi_level": {"−1.5 to 0 eV": 0.57, "−0.3 to 0 eV": 0.56, "0 to 0.3 eV": 0.49, "0 to 1.5 eV": 0.32}, "shares_at_the_fermi_level_percent": {"Ga 4p": 46, "Y 4d": 33, "Sr 4d": 17, "Ga 4s": 2, "the rest": 3}, "states_at_the_fermi_level_per_eV_per_atom_of_its_element": {"Sr 4d": 0.5, "Y 4d": 1.0, "Ga 4s": 0.016, "Ga 4p": 0.35}}, "ground_state": {"method": "r²SCAN", "program": "our DFT code", "energy_above_hull_meV_per_atom": 67, "magnetic_order": "none"}, "notes_on_the_results": {"notes": ["Within 1.5 eV of the Fermi level the density of states, per eV and atom and averaged over about 0.1 eV, is highest (0.70) at −1.35 eV. It stays above half of that from −2.78 to +0.53 eV, which reaches beyond those 1.5 eV. Within 1.5 eV of the Fermi level it is lowest (0.21) at +0.85 eV."]}, "run_times": {"this_property": ["Our DFT code, r²SCAN single point with density of states, 2 runs (6 atoms, 9×9×9 k-mesh, 16×16×16 k-mesh for the density of states): 15 to 37 s each on 16 vCPUs.", "Of these, the runs added for the analysis of the shells (methods run: r²SCAN) used 4.0 vCPU-minutes.", "Of these, the runs added for the analysis of the Fermi level (methods run: r²SCAN) used 9.9 vCPU-minutes.", "A calculation may also rest on runs that weren't added for it."]}}